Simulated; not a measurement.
{"series": "Fe on Ga's site in β-Ga2O3, at each charge, as a scatterer of heat", "what_changes": "the charge", "about": "These values are gathered from the members' own records, and the series may have further members that aren't given here. A pair of members is compared in the methods that have both. The methods disagree on it if two put it in opposite orders, each by more than any stated margin, and it's otherwise too close to tell if one is within that margin. Signs are counted likewise. A percentage is null where the mean size is within the margin. Agreement between methods doesn't show that they're right.", "quantities": [{"quantity": "the thermal resistivity that 1e20 defects per cm³ add at 300 K, in m K/kW", "methods_and_checks": ["Each value is from VASP's force constants in that method, our T-matrix for one defect, and phono3py's Boltzmann equation, with our own sum over the three lowest branches. HSE06 and PBEsol take part of their force constants from r²SCAN, so the three aren't independent. Scattering by free carriers is left out, and for dopants that give them the measured added resistivity is typically four times r²SCAN's. For other impurities r²SCAN's is typically off by a factor of 1.6, either way. Both missed our pass mark of 1.5. Defects nearly always lower the conductivity, so the tally of signs says little here."], "members": [{"member": "a charge of +2", "note": "It's at 4i (0.3412, 0, 0.1853).", "r²SCAN": 7.2, "HSE06": 7.38, "PBEsol": 8.21}, {"member": "a charge of +1", "note": "It's at 4i (0.3412, 0, 0.1853).", "r²SCAN": 2.84, "HSE06": 2.98, "PBEsol": 3.2}, {"member": "a charge of 0", "note": "It's at 4i (0.3412, 0, 0.1853).", "r²SCAN": 0.312, "HSE06": 0.32, "PBEsol": 0.47}], "agreement": {"all methods": {"on_each_member's_sign": {"agree": 3, "disagree": 0}, "on_each_pair's_order": {"agree": 3, "disagree": 0}}, "HSE06 against r²SCAN": {"on_each_member's_sign": {"agree": 3, "disagree": 0}, "on_each_pair's_order": {"agree": 3, "disagree": 0}, "mean_difference": 0.109, "mean_absolute_difference_as_percent_of_the_mean_size": 3.2, "mean_absolute_difference_in_changes_between_members_as_percent_of_their_mean_size": 2.5}, "PBEsol against r²SCAN": {"on_each_member's_sign": {"agree": 3, "disagree": 0}, "on_each_pair's_order": {"agree": 3, "disagree": 0}, "mean_difference": 0.509, "mean_absolute_difference_as_percent_of_the_mean_size": 14.8, "mean_absolute_difference_in_changes_between_members_as_percent_of_their_mean_size": 12.4}}}, {"quantity": "the fall in the conductivity, as a mean over directions, at 300 K with 1e20 defects per cm³, in per cent", "methods_and_checks": ["Each value is from VASP's force constants in that method, our T-matrix for one defect, and phono3py's Boltzmann equation, with our own sum over the three lowest branches. HSE06 and PBEsol take part of their force constants from r²SCAN, so the three aren't independent. Scattering by free carriers is left out, and for dopants that give them the measured added resistivity is typically four times r²SCAN's. For other impurities r²SCAN's is typically off by a factor of 1.6, either way. Both missed our pass mark of 1.5. Defects nearly always lower the conductivity, so the tally of signs says little here."], "members": [{"member": "a charge of +2", "note": "It's at 4i (0.3412, 0, 0.1853).", "r²SCAN": 12.0, "HSE06": 10.8, "PBEsol": 12.4}, {"member": "a charge of +1", "note": "It's at 4i (0.3412, 0, 0.1853).", "r²SCAN": 5.1, "HSE06": 4.7, "PBEsol": 5.2}, {"member": "a charge of 0", "note": "It's at 4i (0.3412, 0, 0.1853).", "r²SCAN": 0.6, "HSE06": 0.5, "PBEsol": 0.8}], "agreement": {"margin": 1.0, "all methods": {"on_each_member's_sign": {"agree": 2, "disagree": 0, "too_close_to_tell": 1}, "on_each_pair's_order": {"agree": 3, "disagree": 0}}, "HSE06 against r²SCAN": {"on_each_member's_sign": {"agree": 2, "disagree": 0, "too_close_to_tell": 1}, "on_each_pair's_order": {"agree": 3, "disagree": 0}, "mean_difference": -0.567, "mean_absolute_difference_as_percent_of_the_mean_size": 9.6, "mean_absolute_difference_in_changes_between_members_as_percent_of_their_mean_size": 9.6}, "PBEsol against r²SCAN": {"on_each_member's_sign": {"agree": 2, "disagree": 0, "too_close_to_tell": 1}, "on_each_pair's_order": {"agree": 3, "disagree": 0}, "mean_difference": 0.233, "mean_absolute_difference_as_percent_of_the_mean_size": 4.0, "mean_absolute_difference_in_changes_between_members_as_percent_of_their_mean_size": 2.6}}}, {"quantity": "the guest's mean stiffness against being moved alone, as a change in per cent from that of the atom that it replaces", "methods_and_checks": ["Each value is from VASP's force constants in that method, our T-matrix for one defect, and phono3py's Boltzmann equation, with our own sum over the three lowest branches. HSE06 and PBEsol take part of their force constants from r²SCAN, so the three aren't independent. Scattering by free carriers is left out, and for dopants that give them the measured added resistivity is typically four times r²SCAN's. For other impurities r²SCAN's is typically off by a factor of 1.6, either way. Both missed our pass mark of 1.5."], "members": [{"member": "a charge of +2", "note": "It's at 4i (0.3412, 0, 0.1853).", "r²SCAN": 65.0, "HSE06": 66.0, "PBEsol": 76.0}, {"member": "a charge of +1", "note": "It's at 4i (0.3412, 0, 0.1853).", "r²SCAN": 65.0, "HSE06": 78.0, "PBEsol": 77.0}, {"member": "a charge of 0", "note": "It's at 4i (0.3412, 0, 0.1853).", "r²SCAN": -6.0, "HSE06": 0.0, "PBEsol": -6.0}], "agreement": {"margin": 2.0, "all methods": {"on_each_member's_sign": {"agree": 2, "disagree": 0, "too_close_to_tell": 1}, "on_each_pair's_order": {"agree": 2, "disagree": 0, "too_close_to_tell": 1}}, "HSE06 against r²SCAN": {"on_each_member's_sign": {"agree": 2, "disagree": 0, "too_close_to_tell": 1}, "on_each_pair's_order": {"agree": 2, "disagree": 0, "too_close_to_tell": 1}, "mean_difference": 6.67, "mean_absolute_difference_as_percent_of_the_mean_size": 14.7, "mean_absolute_difference_in_changes_between_members_as_percent_of_their_mean_size": 16.9}, "PBEsol against r²SCAN": {"on_each_member's_sign": {"agree": 3, "disagree": 0}, "on_each_pair's_order": {"agree": 2, "disagree": 0, "too_close_to_tell": 1}, "mean_difference": 7.67, "mean_absolute_difference_as_percent_of_the_mean_size": 16.9, "mean_absolute_difference_in_changes_between_members_as_percent_of_their_mean_size": 16.9}}}]}